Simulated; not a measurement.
{"formula": "Zn9Mn3(PO4)8", "space_group": "P-1", "property": "band gap", "method": {"name": "HSE06, without phonons or spin–orbit coupling", "program": "dft", "known_error": "We have no test on such salts of divalent manganese, and in our tests on ten ionic halides without moments, to which it gave 4 to 6 eV, HSE06 was 1.1 to 2.6 eV narrower than the measured band gap."}, "notes": ["Whether the gap is direct is left open, since the calculated cell is nearly 2 copies of a smaller one, whose bands it folds together.", "Excitations within a partly filled d shell can absorb light far below this gap.", "The remaining notes are on the crystal's structure and ground state.", "r²SCAN+U can choose the wrong magnetic order, or give one to a crystal that really has none."], "caution": "The crystal's structure or ground state is in some doubt; see the notes after the results.", "structure": {"cell": {"a": 5.054, "b": 11.42, "c": 11.435, "alpha": 97.07, "beta": 93.26, "gamma": 93.27}, "sites": [["Zn", "1a", 0, 0, 0], ["Zn", "2i", 0.0665, 0.2423, 0.8814], ["Zn", "2i", 0.0778, 0.7428, 0.3749], ["Zn", "2i", 0.4163, 0.1216, 0.2581], ["Zn", "2i", 0.422, 0.6237, 0.7565], ["Mn", "1e", 0.5, 0.5, 0], ["Mn", "1f", 0.5, 0, 0.5], ["Mn", "1g", 0, 0.5, 0.5], ["P", "2i", 0.0368, 0.0025, 0.7002], ["P", "2i", 0.0347, 0.5011, 0.1954], ["P", "2i", 0.4655, 0.3032, 0.4993], ["P", "2i", 0.4749, 0.8076, 0.9961], ["O", "2i", 0.0436, 0.1393, 0.7246], ["O", "2i", 0.0435, 0.6381, 0.219], ["O", "2i", 0.0632, 0.0519, 0.1909], ["O", "2i", 0.0685, 0.5518, 0.6955], ["O", "2i", 0.1621, 0.0431, 0.4029], ["O", "2i", 0.1602, 0.5452, 0.9085], ["O", "2i", 0.1828, 0.3286, 0.5338], ["O", "2i", 0.1958, 0.8364, 0.0338], ["O", "2i", 0.3179, 0.4667, 0.1704], ["O", "2i", 0.3184, 0.9688, 0.6719], ["O", "2i", 0.3237, 0.0894, 0.9619], ["O", "2i", 0.3389, 0.5928, 0.4553], ["O", "2i", 0.431, 0.8057, 0.4472], ["O", "2i", 0.4247, 0.3015, 0.9495], ["O", "2i", 0.4566, 0.2784, 0.3626], ["O", "2i", 0.4582, 0.78, 0.8597]], "relaxed_in": "r²SCAN+U (U = 1.7 eV on Mn)", "starting_structure": "a calculated one from the Materials Project"}, "values": {"band_gap_eV": 4.41, "gap_type": null, "least_direct_gap_eV": null, "sizes_of_the_largest_moments_within_atomic_spheres_μB": {"Mn": 4.24}}, "ground_state": {"method": "r²SCAN+U", "program": "dft", "energy_above_hull_meV_per_atom": 1, "band_gap_eV": 3.26, "magnetic_order": "ferrimagnetic", "kind_of_order_is_decided_in_this_method": false}, "notes_on_the_results": {"notes": ["The remaining notes are on the crystal's structure and ground state.", "The magnetic order is undecided, since the lowest states are too close to rank with confidence."]}, "run_times": {"this_property": ["HSE06 single point with band energies (52 atoms, 12 k-points, bands at 4 k-points, spin-polarised): 78 s on 32 vCPUs (AMD EPYC)."]}}